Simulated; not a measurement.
{"formula": "FeGaF6", "space_group": "R-3", "property": "surface energy and band edges", "of": {"face": "(0 1 -1 2)", "termination": "half a plane of F, with 2 F at 1.42 Å, FeGa at 1.84 Å, 2 F at 2.27 Å and 2 F at 3.66 Å beneath it as cut"}, "method": {"name": "r²SCAN+U (U = 2.5 eV on Fe) on a slab, with HSE06 for the band edges that are marked so", "program": "dft", "known_error": "Magnets with a gap are untested, and on ten faces of other crystals ionisation energies were on average 0.8 eV too low in r²SCAN and 0.4 eV off in HSE06, and up to 1.7 and 1.1 too low. No slab in those tests had a U."}, "notes": ["The slab was started in the crystal's magnetic order, and no other was tried at the face.", "The band edges are the crystal's own, and leave out the face's states in the gap.", "The moments are sizes, for each element's outermost atoms, however deep those lie. Each is within a sphere whose radius is about 0.4 of its atom's shortest bond, so a change in that bond at the face changes the value by that alone.", "The cut leaves half of one plane on each side, and a face that ends in a whole plane can have very different values.", "The cut breaks 7.5 Ga–F (1.89 Å) bonds per nm², for the two new faces together.", "With a U, the d or f electrons at a face may have several states, and no other was sought.", "The slab is bare and stoichiometric. A learned potential (PET-OMat) chose its cut and starting positions, from which r²SCAN+U relaxed it, with its middle held. A reconstruction may have been missed.", "The remaining notes are on the crystal's structure and ground state.", "In our tests on five chlorides and bromides, the gap in r²SCAN with a U was up to 1.5 eV too narrow. We have tested no fluoride, whose gap may be several eV too narrow.", "r²SCAN+U can choose the wrong magnetic order, or give one to a crystal that really has none."], "structure": {"cell": {"a": 5.016, "c": 13.287}, "sites": [["Fe", "3a", 0, 0, 0], ["Ga", "3b", 0, 0, 0.5], ["F", "18f", 0.005, 0.3865, 0.2489]], "relaxed_in": "r²SCAN+U (U = 2.5 eV on Fe)", "starting_structure": "a calculated one from the Alexandria database", "slab": {"atoms": 48, "thickness_A": 21.8, "surface_cell": {"a": 5.02, "b": 5.29, "gamma": 90.0}}}, "values": {"surface_energy_J_per_m2": 0.71, "ionisation_energy_eV": 10.84, "electron_affinity_eV": 6.92, "ionisation_energy_hse06_eV": 11.84, "electron_affinity_hse06_eV": 6.61, "gap_at_face_eV": 2.87, "filled_surface_states_above_valence_top_eV": 1.05, "tensile_surface_stress_averaged_over_directions_N_per_m": 0.3, "outer_atoms_move_out_from_slab_middle_A": {"F": 0.01}, "moment_within_spheres_of_topmost_atoms_μB": {"Fe": 3.89}, "their_moment_within_spheres_in_the_crystal_μB": {"Fe": 4.12}}, "ground_state": {"method": "r²SCAN+U", "program": "dft", "energy_above_hull_meV_per_atom": 7, "magnetic_order": "antiferromagnetic"}, "run_times": {"this_property": ["The learned potential PET-OMat, first guess at the structure, which DFT may not use (16 atoms): 9 s on 4 vCPUs (Intel Xeon).", "The learned potential PET-OMat, screening and relaxations of candidate slabs, 4 runs: from 62 s (at most 96 atoms, 1 face) to 11 min (at most 96 atoms, 12 faces) on 16 vCPUs, summing to 20 min.", "r²SCAN+U relaxation in a fixed cell, 6 runs (spin-polarised, cell with vacuum): from 29 s (32 atoms, 12 k-points, 7 steps) to 88 s (64 atoms, 12 k-points, 5 steps) on 16 vCPUs (AMD EPYC), summing to 5.7 min.", "r²SCAN+U single point, 12 runs (spin-polarised): from 6 s (16 atoms, 60 k-points) to 45 s (48 atoms, 12 k-points, cell with vacuum) on 16 vCPUs (AMD EPYC), summing to 4.5 min.", "r²SCAN+U single point with band energies, 3 runs (spin-polarised, cell with vacuum): from 74 s (48 atoms, 16 k-points, bands at 38 k-points) to 1.9 min (64 atoms, 12 k-points, bands at 29 k-points) on 16 vCPUs (AMD EPYC), summing to 4.5 min.", "r²SCAN+U single point with band energies, 2 runs (16 atoms, bands at 1 k-point, spin-polarised): 11 s (24 k-points) and 14 s (32 k-points) on 4 vCPUs (Intel Xeon).", "HSE06 single point with band energies (16 atoms, 24 k-points, bands at 2 k-points, spin-polarised): 25 s on 16 vCPUs (AMD EPYC).", "HSE06 single point, 3 runs (spin-polarised, cell with vacuum): from 73 s (32 atoms, 9 k-points) to 2.1 min (48 atoms, 6 k-points) on 16 vCPUs (AMD EPYC), summing to 4.7 min.", "Together these used 11 vCPU-hours.", "These runs were for 3 cuts of its faces together."]}}